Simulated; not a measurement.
{"formula": "CrPd5Au2", "space_group": "I4/mmm", "property": "Mössbauer parameters", "of": {"nucleus": "197Au"}, "method": {"name": "r²SCAN", "program": "dft", "known_error": "Those of linear gold(I) were 11 to 38% too small, and those of square-planar gold(III) up to 1.9 mm/s off, most of all where the measured one is near zero. These runs use the DFT code's usual PAW data, as the ground state did."}, "notes": ["The hyperfine field rests on the calculated magnetic order, leaves out its orbital and dipolar parts, which can be as large, and isn't given as a value. It has hardly been tested at this nucleus, and may be several times off.", "Spin–orbit coupling is left out, which can move the gradients at and beside Au. In our tests it moved some heavy elements' by next to nothing, and Bi's in Bi₂Se₃ by over half.", "The gradients are those of the magnetic state, whose order, uneven filling of the orbitals or slight distortion can give a site a gradient or an asymmetry that the structure's symmetry forbids.", "The remaining notes are on the crystal's structure and ground state.", "r²SCAN puts the magnetic metals Cr, Fe and Co too low in energy beside many of their compounds, so one that has been made can seem unstable, most of all where that element is among its competing phases.", "r²SCAN can give a metal moments that are too large, or that the real one lacks, and can choose the wrong order."], "values": {"sites": {"Au": {"isomer_shift_mm_per_s": null, "quadrupole_splitting_mm_per_s": 1.02, "Vzz_1e21_V_per_m2": 9.49, "asymmetry": 0.24, "Vzz_axis": "at right angles to c (towards a neighbouring Cr)", "contact_hyperfine_field_T": null}}}, "structure": {"cell": {"a": 5.631, "c": 7.829}, "sites": [["Cr", "2a", 0, 0, 0], ["Pd", "2b", 0, 0, 0.5], ["Pd", "8f", 0.25, 0.25, 0.25], ["Au", "4c", 0, 0.5, 0]], "relaxed_in": "r²SCAN", "starting_structure": "a calculated one from the Alexandria database"}, "ground_state": {"method": "r²SCAN", "program": "dft", "energy_above_hull_meV_per_atom": 11, "magnetic_order": "ferromagnetic"}, "notes_on_the_results": {"notes": ["The parameters are for atoms at rest. Velocities are for the γ ray of 77.3 keV. The splitting has the sign of eQVzz, for the ground level's tabulated quadrupole moment Q of +547 mb (Stone, IAEA, INDC(NDS)-0833, 2021).", "At Au the isomer shift comes out as +1.63 mm/s.", "At Au the calculation gives a contact hyperfine field of −47.2 T, counted as positive along the crystal's net spin moment.", "By Löwdin's projections in the DFT code, Au's d orbitals hold 9.70 electrons, and dxy + dx²−y² − (dxz + dyz)/2 − dz² is +0.02, with z along the axis of Vzz. These counts move charge from anions to cations, so they compare only between sites with like neighbours, and to about 0.03 electron. A positive imbalance makes Vzz more positive, but uneven p orbitals, which aren't counted, often outweigh it.", "The isomer shift is against a source in Pt, from the density at the nucleus by a straight line that is fitted to the measured shifts of 12 sites. It misses those by nearly a fifth of their range, so the shift isn't given as a value."]}, "run_times": {"this_property": ["r²SCAN single point with electric field gradients (8 atoms, 15×15×15 k-mesh, spin-polarised): 49 s on 16 vCPUs (Intel Xeon).", "r²SCAN single point with electric field gradients on a coarser k-mesh as a check (8 atoms, 1,536 k-points, spin-polarised): 3.9 min on 4 vCPUs (Intel Xeon).", "r²SCAN single point (8 atoms, 1,024 k-points, spin-polarised): 30 s on 16 vCPUs (AMD EPYC).", "Together these used 37 vCPU-minutes."]}}